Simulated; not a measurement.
{"formula": "LaAu2Al2", "space_group": "P4/nmm", "property": "Bader charges", "method": {"name": "r²SCAN, with Bader's analysis of the density", "program": "our DFT code", "known_error": "In our tests on over 100 crystals, our DFT code's and VASP's mean charges of an element differed by 0.01 e in the median, and by about 0.3 e at most, in perchlorates, where our DFT code's match a calculation with all the electrons."}, "notes": ["Sites are numbered by element in the order of the structure's list, and are given only where an element's atoms differ by 0.05 e or more.", "A Bader charge is not an oxidation state: in a salt it's usually smaller, and in an alloy it also counts how the atoms share the space.", "Our own script averages the atoms' charges, and gives any maximum of the density on a bond between two like atoms of a non-metal or metalloid to those atoms.", "Electrons between the atoms, as in an electride, count as an atom's unless the density has a maximum there.", "The values leave out spin–orbit coupling."], "structure": {"origin_choice": 2, "cell": {"a": 4.457, "c": 10.473}, "sites": [["La", "2c", 0.25, 0.25, 0.2496], ["Au", "2a", 0.75, 0.25, 0], ["Au", "2c", 0.25, 0.25, 0.629], ["Al", "2b", 0.75, 0.25, 0.5], ["Al", "2c", 0.25, 0.25, 0.8714]], "relaxed_in": "r²SCAN", "starting_structure": "a calculated one, made by putting other elements into a structure from the Materials Project or the Crystallography Open Database and relaxing it with the learned potential PET-OMat"}, "values": {"mean_charges_e": {"La": 1.6, "Au": -2.38, "Al": 1.58}, "charges_of_unlike_sites_e": {"Au1": -1.82, "Au2": -2.94}, "mean_basin_volumes_Å3": {"La": 22.3, "Au": 31.7, "Al": 9.2}}, "ground_state": {"method": "r²SCAN", "program": "our DFT code", "energy_above_hull_meV_per_atom": 0, "magnetic_order": "none"}, "run_times": {"this_property": ["Our DFT code, r²SCAN single point with Bader charges (10 atoms, 432 k-points): 31 s on 4 vCPUs (AMD EPYC)."]}}